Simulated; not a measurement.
{"formula": "Li6Ho(BO3)3", "space_group": "P2_1/c", "property": "point defect", "of": {"defect": "O vacancy", "site": ["O", "4e", 0.4104, 0.5525, 0.3238]}, "method": {"name": "r²SCAN supercell at one k-point, searched from several starting structures in PBEsol, corrected for its size, and set against HSE06's band edges", "program": "VASP 6.6.1, with our DFT code for the band edges and the permittivity, and pydefect 0.10.1 for the correction", "known_error": "Seven anion vacancies' levels were 0.6 eV from measured ones on average; formation energies were 0.5 eV off for Schottky and Frenkel pairs, nearly all in halides, and a like calculation of neutral oxygen vacancies was 0.8 eV off."}, "notes": ["Aligned by the mean electrostatic potential, HSE06's valence-band top lies 0.84 eV below r²SCAN's, and its conduction-band bottom 0.33 eV above r²SCAN's, whose gap is 5.42 eV with the supercell's settings. The 4f electrons of Ho are held in the core, so any band edge, level or trapping that they would bring is left out. Unless it is said below, a deep level stays put while those edges move, so its depth changes by that edge's shift.", "The remaining notes are on the crystal's structure and ground state.", "Ho is calculated as trivalent, with its 4f electrons held in the core, so their moment and levels are left out. Its PAW file is pslibrary's, regenerated with an added f projector that was set by agreement with VASP.", "The gap in r²SCAN is usually too narrow, but the 4f levels that are left out, above all Pr's and Tb's, can really lie inside a wide gap, and make the real one narrower still."], "caution": "Some of these results are doubtful; see the notes after them.", "structure": {"cell": {"a": 7.144, "b": 16.285, "c": 6.611, "beta": 105.28}, "sites": [["Li", "4e", 0.0459, 0.03, 0.1705], ["Li", "4e", 0.0609, 0.7049, 0.0457], ["Li", "4e", 0.1936, 0.5347, 0.0557], ["Li", "4e", 0.2154, 0.2058, 0.8657], ["Li", "4e", 0.3643, 0.0531, 0.9166], ["Li", "4e", 0.4291, 0.0037, 0.3236], ["Ho", "4e", 0.4194, 0.6903, 0.8475], ["B", "4e", 0.0599, 0.6155, 0.6892], ["B", "4e", 0.2147, 0.1213, 0.5001], ["B", "4e", 0.4145, 0.6354, 0.3381], ["O", "4e", 0.0363, 0.0884, 0.4141], ["O", "4e", 0.0782, 0.6987, 0.7292], ["O", "4e", 0.1076, 0.0788, 0.9241], ["O", "4e", 0.2237, 0.5685, 0.7711], ["O", "4e", 0.2409, 0.2032, 0.5581], ["O", "4e", 0.3526, 0.6854, 0.1648], ["O", "4e", 0.3818, 0.0744, 0.5401], ["O", "4e", 0.4104, 0.5525, 0.3238], ["O", "4e", 0.491, 0.674, 0.5289]], "relaxed_in": "r²SCAN", "starting_structure": "a measured one from the Crystallography Open Database"}, "values": {"host_band_gap_eV": 6.59, "stable_charges": [2, 1, 0, -1, -2], "transition_levels": [{"charges": "+2/+1", "above_valence_band_eV": 3.02, "below_conduction_band_eV": 3.57}, {"charges": "+1/0", "above_valence_band_eV": 3.38, "below_conduction_band_eV": 3.21}, {"charges": "0/-1", "above_valence_band_eV": 6.12, "below_conduction_band_eV": 0.47}, {"charges": "-1/-2", "above_valence_band_eV": 6.57, "below_conduction_band_eV": 0.02}], "formation_energy_with_fermi_level_at_valence_band_top_eV": {"+2": -4.51, "+1": -1.49, "0": 1.89, "-1": 8.01, "-2": 14.59}, "formation_energy_with_fermi_level_in_mid_gap_eV": 1.81, "growth_for_these_energies": {"favours_the_defect": "most", "chemical_potentials_from_elements_at_0_K_eV": {"O": -4.71}, "in_equilibrium_with": ["solid HoBO₃ from the Materials Project", "solid HoB₄ from the Materials Project", "solid Ho₂O₃ from the Materials Project"]}, "opposite_growth": {"chemical_potentials_from_elements_at_0_K_eV": {"O": -1.1}, "in_equilibrium_with": ["O₂ gas at 1000 K and 1 bar"], "adds_to_formation_energy_eV": 3.61}, "unpaired_electrons": {"+2": 0, "+1": 1, "0": 0, "-1": 1, "-2": 0}, "capture_of_a_carrier": {"charge_before": 0, "captures": "hole", "zero_phonon_line_eV": 3.38, "relaxation_energy_eV": 1.72, "mean_phonon_energy_meV": 92, "huang_rhys_factor": 18.7, "classical_barrier_to_nonradiative_capture_eV": 0.4, "emission_peak_if_radiative_eV": 1.65, "emission_width_at_300_K_eV": 0.97}}, "ground_state": {"method": "r²SCAN", "program": "our DFT code", "energy_above_hull_meV_per_atom": 2, "magnetic_order_without_4f_moments": "none"}, "notes_on_the_results": {"notes": ["Charges from +2 to −2 were calculated, in a supercell of 228 atoms whose images lie 10.9 Å apart. There, at one mean-value k-point, away from Γ, VASP relaxed eleven defect structures with PBEsol, and then, with r²SCAN, the best at each charge that the defect held. A relaxation stops, often at its first step in the second functional, once it is predicted to gain under 4 meV more in the first or 8 meV in the second, and that gain is counted. One that runs out of steps may have up to 50 meV left. The size correction (after Kumagai and Oba) uses a static permittivity of 6.9 to 9.0 by axis. Of three sites it is on the one that is lowest at a charge of +2, by 0.13 and 0.25 eV in PBEsol. Its other charges were started only there, and on another site its levels may differ. Of the nine sites that O has, only three were calculated.", "At a charge of +2, its nearest B (at first 1.35 Å away) moves about 0.25 Å outwards. At a charge of +1, with one unpaired electron and 47% of the atoms' spin on one B, its nearest B (at first 1.35 Å away) moves by under 0.05 Å on average. At a charge of 0, its nearest B (at first 1.35 Å away) moves about 0.15 Å inwards. At a charge of −1, with one unpaired electron and 40% of the atoms' spin on one B, its nearest B (at first 1.35 Å away) moves about 0.25 Å inwards. At a charge of −2, its nearest B (at first 1.35 Å away) moves about 0.05 Å outwards.", "These energies put the crystal 2 meV per atom above its competing phases of other formulas, which is within the functional's error, so it is taken as level with them, which narrows the chemical potentials' range or fixes them.", "At a charge of 0 the defect can capture a hole from the valence-band top, which frees 3.38 eV. The atoms then move, by 3.3 amu^½ Å in mass-weighted distance, and give 1.72 eV to phonons, so the emission peaks at 1.65 eV. Of that relaxation, 0.36 eV is the correction for the cell's size, mostly for the ions' polarisation beyond it. The motion and its forces are only those within the cell. By the forces that set off that motion, the phonons' mean energy is 92 meV, and so the Huang–Rhys factor is 19. That makes the band 0.94 eV wide at half its height in the cold, and 0.97 eV at 300 K. The two states' parabolas cross 0.40 eV up, which is the classical barrier to capture without light. Any error in HSE06's gap passes into these energies. Stiff modes rule the phonons' mean energy, so the Huang–Rhys factor is a lower bound. The hole is taken from its band's edge, though by this method it first traps itself in this crystal, by 0.93 eV, which would lower the zero-phonon line by as much. In our tests in GaN, this method's emission peaks were 0.15 to 0.9 eV too low.", "That near the conduction-band bottom, and at so high a charge, (−1/−2) may not lie in the gap at all, given the error of the correction for the cell's size.", "O₂ is taken as no richer than at 1000 K and 1 bar, and all else is at 0 K. With the Fermi level less than 2.25 eV above the valence-band top its energy is below zero, so it would form until it had pushed the Fermi level back.", "The level (−1/−2) lies inside r²SCAN's own conduction band, and would leave the gap if it moved with that edge to HSE06's. By this method, the last electron at a charge of −1 and −2 is bound hardly more deeply, if at all, than one that traps itself in the perfect crystal, which gains 0.85 eV with its self-interaction avoided. So it may belong or pass to the host, and those charges may not be stable. HSE06 often makes so wide a gap too narrow, by a few tenths of an eV or, in the widest, by over 2 eV, so levels may lie further from one edge or both than is given, and one just inside the true gap may be missed. The edges' error also passes into the formation energies of charged states, and of those with a shallow or localised carrier."]}, "run_times": {"this_property": ["Our DFT code, r²SCAN single point (76 atoms, 16 k-points): 13 s on 16 vCPUs (AMD EPYC).", "Our DFT code, HSE06 single point (76 atoms, 10 k-points): 3.0 min on 32 vCPUs (AMD EPYC).", "Our DFT code, r²SCAN single point with band energies (76 atoms, 24 k-points, bands at 4 k-points): 19 s on 16 vCPUs (AMD EPYC).", "Our DFT code, r²SCAN DFPT Γ-point phonons, permittivity and Born charges with their ground state (76 atoms, 16 k-points): 1.8 h on 16 vCPUs (AMD EPYC).", "pydefect, finite-size charge corrections, 16 runs: 3 to 5 s each on 4 vCPUs (AMD EPYC), summing to 63 s.", "Its runs, timed or not, include those on the perfect crystal, and any on an element, but not those behind its hull of competing phases."]}}